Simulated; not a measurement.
{"formula": "Ag5Au2Ga2", "space_group": "C2/m", "property": "optical response and colour of a metal", "method": {"name": "r²SCAN", "program": "dft", "known_error": "In our tests on 21 metals, its reflectance near 633 nm missed the measured one by 4 percentage points in the median, but by 19 to 28 in copper, TiN and AuAl₂, and in an earlier test by 38 in VN."}, "notes": ["The spectrum is that of independent particles, without local fields or spin–orbit coupling. The free electrons' damping isn't calculated, but taken as 0.1 eV. The transitions between bands are smeared by 0.1 eV, and their lifetimes, which would smooth peaks and dips, are left out.", "A reflectance is a flat surface's at normal incidence, and the colour is that of its mirror reflection in daylight. They and ε are means over polarisations. The film is free-standing and has that mean ε, and the sunlight is AM1.5G. The sphere is far smaller than the wavelength, and a value for a range is a mean over photon energy.", "r²SCAN puts the filled d bands of Ag and Au too high, so any transitions from them begin too low, in a true metal by some tenths of an eV.", "The lowest plasmon is taken as the first energy at which ε₁ rises through zero with an ε₂ under 2, or under 5 if that zero is sharp."], "values": {"unscreened_plasma_energy_of_free_electrons_eV": 6.96, "least_unscreened_plasma_energy_over_polarisations_eV": 5.86, "polarisation_of_plasmon_and_onset": "in the direction in which the crystal conducts best", "lowest_plasmon_eV": null, "interband_onset_eV": null, "reflectance_percent": {"450 nm": 62, "550 nm": 76, "633 nm": 79, "650 nm": 79}, "permittivity_at_633_nm": {"ε1": -17, "ε2": 11}, "interband_ε2": {"0.5 eV": 90, "0.75 eV": 45, "1 eV": 33, "1.25 eV": 24, "1.5 eV": 15, "2 eV": 9.9, "3 eV": 6.3, "5 eV": 4.0}, "plasmonic_quality_−ε1/ε2_at_633_nm": 1.5, "colour_CIELAB": {"L*": 90, "a*": -2, "b*": 10, "C*": 11}, "sunlight_absorbed_by_an_opaque_piece_percent": 22, "daylight_through_a_10_nm_film_percent": 35, "width_of_hyperbolic_range_eV": 0.0, "absorption_of_a_small_sphere_in_water_um2_per_um3": {"400 to 700 nm": 25, "700 to 1350 nm": 2.4}, "mean_interband_ε2_from_800_to_2500_nm": 37}, "structure": {"cell": {"a": 8.509, "b": 4.062, "c": 9.367, "beta": 97.76}, "sites": [["Ag", "2a", 0, 0, 0], ["Ag", "4i", 0.1693, 0, 0.5761], ["Ag", "4i", 0.2915, 0, 0.8953], ["Au", "4i", 0.4201, 0, 0.2278], ["Ga", "4i", 0.119, 0, 0.2943]], "relaxed_in": "r²SCAN", "starting_structure": "a calculated one from the Alexandria database"}, "ground_state": {"method": "r²SCAN", "program": "dft", "energy_above_hull_meV_per_atom": 76, "magnetic_order": "none"}, "notes_on_the_results": {"notes": ["The free electrons' plasma energy is 6.96 eV (7.9 nearly perpendicular to the bc plane, 7.0 along b and 5.9 at 3° from c). The plasmon is given for light polarised in the direction in which the crystal conducts best. That polarisation's ε₁ first rises through zero at 8.20 eV, but with an ε₂ of 2.3 that is too damped to count as a plasmon. With such a loss a zero counts only if its width is under a fifth of its energy, and this one's width is 7.60 eV. That polarisation has no plasmon up to 21 eV.", "For light polarised in the direction in which the crystal conducts best, the ε₂ of the transitions between bands is already over 1 at 0.3 eV, the lowest energy that is looked at, so no onset is given.", "At 633 nm, by axis, ε is −19 + 8.5i along b, −18 + 10i at 17° from a and −13 + 14i at 24° from c. Depending on the polarisation, the reflectance runs from 71 to 83%, a contrast of 12 points.", "The absorption of a small sphere of it in water has no strong, clear peak between 0.5 and 5 eV, but rises to 106 μm² per μm³ by 5 eV. The sphere's plasmon needs ε₁ near −3.5 and a small ε₂.", "From 7.31 eV to 8 eV, the highest that is looked at, ε₁ is negative for one polarisation and positive for another. But to count as hyperbolic it has to be larger in size than ε₂ in both, and no such range is 0.05 eV wide. Within that stretch it comes nearest at 7.92 eV, where ε is −0.13 + 2.4i nearly perpendicular to the bc plane and 0.13 + 2.7i at 7° from c."]}, "run_times": {"this_property": ["r²SCAN single point with independent-particle optics (9 atoms, 432 k-points, 216-point k-mesh for the optics, 129 bands, k·p interpolation between the k-points): 44 s on 16 vCPUs (AMD EPYC)."]}}